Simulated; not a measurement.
{"formula": "CaFe5Si3", "space_group": "Cmcm", "property": "plasma frequency and Fermi velocity", "method": {"name": "r²SCAN", "program": "The DFT code and BoltzTraP2 26.3.1", "known_error": "In our tests on 28 metals, its plasma frequencies missed the measured ones by 13% in the median and were mostly too high, most of all in the magnets Fe and FeSn, at 1.7 and 2.6 times the measured."}, "notes": ["BoltzTraP2 interpolated the bands from 949 irreducible k-points. The sums over the Fermi surface are at 300 K, without spin–orbit coupling. The plasma frequency is Drude's, unscreened. All electrons are taken to have one mean free path λ, which isn't calculated. Correlations that make electrons heavier are left out.", "These are the figures of the magnetic order that is given, and can change much with that order.", "The remaining notes are on the crystal's structure and ground state.", "r²SCAN puts the magnetic metals Cr, Fe and Co too low in energy beside many of their compounds, so one that has been made can seem unstable, most of all where that element is among its competing phases.", "r²SCAN can give a metal moments that are too large, or that the real one lacks, and can choose the wrong order."], "structure": {"cell": {"a": 3.649, "b": 12.273, "c": 11.697}, "sites": [["Ca", "4c", 0, 0.1608, 0.25], ["Fe", "4a", 0, 0, 0], ["Fe", "8f", 0, 0.1918, 0.5578], ["Fe", "8f", 0, 0.4427, 0.141], ["Si", "4c", 0, 0.8736, 0.25], ["Si", "8f", 0, 0.3796, 0.5529]], "relaxed_in": "r²SCAN", "starting_structure": "a calculated one from the Alexandria database"}, "values": {"plasma_frequency_eV": 2.82, "rms_fermi_velocity_1e5_m_per_s": 3.03, "resistivity_times_mean_free_path_1e-16_ohm_m2": 21.3, "lowest_plasma_frequency_eV": 2.44, "highest_plasma_frequency_eV": 3.26, "resistivity_times_mean_free_path_along_best_axis_1e-16_ohm_m2": 15.9, "resistivity_times_mean_free_path_along_worst_axis_1e-16_ohm_m2": 28.8, "spin_polarisation_of_current_percent": 47}, "ground_state": {"method": "r²SCAN", "program": "dft", "energy_above_hull_meV_per_atom": 68, "magnetic_order": "ferromagnetic"}, "notes_on_the_results": {"notes": ["The plasma frequency is 3.26 eV along a, 2.68 along b and 2.44 along c, with a root mean square of 2.82.", "The resistivity times λ is 15.9 × 10⁻¹⁶ Ω m² along a, 23.0 along b and 28.8 along c, with a harmonic mean of 21.3.", "The mean plasma frequency is 2.41 eV for the majority spin and 1.45 eV for the minority spin, which add in squares. In these sums the two spins have 0.21 and 0.27 states per eV and atom, with root-mean-square velocities of 3.92 and 2.09 × 10⁵ m/s. With one relaxation time, the current's spin polarisation is 47%, in favour of the majority spin."]}, "run_times": {"this_property": ["r²SCAN single point with band energies, 10 runs (18 atoms, 324 k-points, spin-polarised): from 30 s (bands at 68 k-points) to 2.5 min (bands at 320 k-points) on 16 vCPUs, summing to 14 min.", "BoltzTraP2, band interpolation and Boltzmann transport, 4 runs (18 atoms): from 5 s (18 bands, 68 irreducible k-points) to 9 s (19 bands, 949 irreducible k-points) on 4 vCPUs (AMD EPYC), summing to 26 s.", "Together these used 3.7 vCPU-hours."]}}